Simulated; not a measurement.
{"series": "Core levels after adsorption of Ru(dmbd)(CO)3 on Ru(0001)", "what_changes": "how the surface is ended", "about": "These values are gathered from the members' own records, and the series may have further members that aren't given here. A pair of members is compared in the methods that have both. The methods disagree on it if two put it in opposite orders, each by more than any stated margin, and it's otherwise too close to tell if one is within that margin. Signs are counted likewise. A percentage is null where the mean size is within the margin. Agreement between methods doesn't show that they're right.", "quantities": [{"quantity": "Ru 3d5/2 binding energy from the Fermi level, in eV", "methods_and_checks": ["Plane-wave PAW DFT in VASP 6.6.1, as the difference of total energies with and without a core hole, corrected on a surface for the hole's periodic images. Each functional takes the same structure, which r²SCAN+rVV10 in our DFT code relaxed, mostly from a learned potential's proposal. Each element's binding energies are tied to one measured line, so the functionals' agreement on their size shows little, and it's their changes between members that test them. The runs have a frozen core, and on our test molecules r²SCAN's 2p shifts of Al, Si, P and S were on average 6 to 7% larger than all-electron PySCF's, by up to 0.6 eV, and some metals' were off by as large a share or more. A small shift whose initial- and final-state parts nearly cancel can be off by a larger one. A member with unlike atoms of an element gives the sort that its note names. Unless the quantity names an element, that atom can be of another element from one member to the next, as the one that binds comes first. Outside metals each face has its own zero, its vacuum level, so a change of binding energy between faces includes that of their potentials, and spectra wouldn't show it as it stands. Members can differ in their site and coverage, and their own records have the known errors."], "members": [{"member": "bare Ru(0001)", "note": "3d5/2 of Ru in Ru(dmbd)(CO)3, bonded to 7 C, and to 3 Ru of the surface; its sort is unchecked against measurements", "r²SCAN": 280.61, "RPBE": 280.59, "PBEsol": 280.51}, {"member": "Ru(0001), with a quarter layer of O in hcp hollows (2×2)", "note": "3d5/2 of Ru in Ru(dmbd)(CO)3, bonded to 7 C, and to 3 Ru of the surface; its sort is unchecked against measurements", "r²SCAN": 280.73, "RPBE": 280.7, "PBEsol": 280.62}], "agreement": {"margin": 0.1, "all methods": {"on_each_member's_sign": {"agree": 2, "disagree": 0}, "on_each_pair's_order": {"agree": 1, "disagree": 0}}, "RPBE against r²SCAN": {"on_each_member's_sign": {"agree": 2, "disagree": 0}, "on_each_pair's_order": {"agree": 1, "disagree": 0}, "mean_difference": -0.025, "mean_absolute_difference_as_percent_of_the_mean_size": 0.0, "mean_absolute_difference_in_changes_between_members_as_percent_of_their_mean_size": 8.3}, "PBEsol against r²SCAN": {"on_each_member's_sign": {"agree": 2, "disagree": 0}, "on_each_pair's_order": {"agree": 1, "disagree": 0}, "mean_difference": -0.105, "mean_absolute_difference_as_percent_of_the_mean_size": 0.0, "mean_absolute_difference_in_changes_between_members_as_percent_of_their_mean_size": 8.3}}}, {"quantity": "shift from free Ru(dmbd)(CO)3's Ru bonded to 7 C, in eV", "methods_and_checks": ["Plane-wave PAW DFT in VASP 6.6.1, as the difference of total energies with and without a core hole, corrected on a surface for the hole's periodic images. Each functional takes the same structure, which r²SCAN+rVV10 in our DFT code relaxed, mostly from a learned potential's proposal. Each element's binding energies are tied to one measured line, so the functionals' agreement on their size shows little, and it's their changes between members that test them. The runs have a frozen core, and on our test molecules r²SCAN's 2p shifts of Al, Si, P and S were on average 6 to 7% larger than all-electron PySCF's, by up to 0.6 eV, and some metals' were off by as large a share or more. A small shift whose initial- and final-state parts nearly cancel can be off by a larger one. A member with unlike atoms of an element gives the sort that its note names. Unless the quantity names an element, that atom can be of another element from one member to the next, as the one that binds comes first. Outside metals each face has its own zero, its vacuum level, so a change of binding energy between faces includes that of their potentials, and spectra wouldn't show it as it stands. Members can differ in their site and coverage, and their own records have the known errors."], "members": [{"member": "bare Ru(0001)", "note": "3d5/2 of Ru in Ru(dmbd)(CO)3, bonded to 7 C, and to 3 Ru of the surface; counted from free Ru(dmbd)(CO)3's Ru bonded to 7 C; its sort is unchecked against measurements", "r²SCAN": -1.75, "RPBE": -1.75, "PBEsol": -1.54}, {"member": "Ru(0001), with a quarter layer of O in hcp hollows (2×2)", "note": "3d5/2 of Ru in Ru(dmbd)(CO)3, bonded to 7 C, and to 3 Ru of the surface; counted from free Ru(dmbd)(CO)3's Ru bonded to 7 C; its sort is unchecked against measurements", "r²SCAN": -1.47, "RPBE": -1.49, "PBEsol": -1.29}], "agreement": {"margin": 0.1, "all methods": {"on_each_member's_sign": {"agree": 2, "disagree": 0}, "on_each_pair's_order": {"agree": 1, "disagree": 0}}, "RPBE against r²SCAN": {"on_each_member's_sign": {"agree": 2, "disagree": 0}, "on_each_pair's_order": {"agree": 1, "disagree": 0}, "mean_difference": -0.01, "mean_absolute_difference_as_percent_of_the_mean_size": 0.6, "mean_absolute_difference_in_changes_between_members_as_percent_of_their_mean_size": 7.1}, "PBEsol against r²SCAN": {"on_each_member's_sign": {"agree": 2, "disagree": 0}, "on_each_pair's_order": {"agree": 1, "disagree": 0}, "mean_difference": 0.195, "mean_absolute_difference_as_percent_of_the_mean_size": 12.1, "mean_absolute_difference_in_changes_between_members_as_percent_of_their_mean_size": 10.7}}}, {"quantity": "O 1s binding energy from the Fermi level, in eV", "methods_and_checks": ["Plane-wave PAW DFT in VASP 6.6.1, as the difference of total energies with and without a core hole, corrected on a surface for the hole's periodic images. Each functional takes the same structure, which r²SCAN+rVV10 in our DFT code relaxed, mostly from a learned potential's proposal. Each element's binding energies are tied to one measured line, so the functionals' agreement on their size shows little, and it's their changes between members that test them. The runs have a frozen core, and on our test molecules r²SCAN's 2p shifts of Al, Si, P and S were on average 6 to 7% larger than all-electron PySCF's, by up to 0.6 eV, and some metals' were off by as large a share or more. A small shift whose initial- and final-state parts nearly cancel can be off by a larger one. A member with unlike atoms of an element gives the sort that its note names. Unless the quantity names an element, that atom can be of another element from one member to the next, as the one that binds comes first. Outside metals each face has its own zero, its vacuum level, so a change of binding energy between faces includes that of their potentials, and spectra wouldn't show it as it stands. Members can differ in their site and coverage, and their own records have the known errors."], "members": [{"member": "bare Ru(0001)", "note": "1s of O in Ru(dmbd)(CO)3, bonded to C, and to Ru of the surface; its sort is unchecked against measurements", "r²SCAN": 530.9, "RPBE": 530.9, "PBEsol": 531.06}, {"member": "Ru(0001), with a quarter layer of O in hcp hollows (2×2)", "note": "1s of O in Ru(dmbd)(CO)3, bonded to C, and to Ru of the surface; its sort is unchecked against measurements", "r²SCAN": 531.11, "RPBE": 531.11, "PBEsol": 531.27}], "agreement": {"margin": 0.1, "all methods": {"on_each_member's_sign": {"agree": 2, "disagree": 0}, "on_each_pair's_order": {"agree": 1, "disagree": 0}}, "RPBE against r²SCAN": {"on_each_member's_sign": {"agree": 2, "disagree": 0}, "on_each_pair's_order": {"agree": 1, "disagree": 0}, "mean_difference": 0.0, "mean_absolute_difference_as_percent_of_the_mean_size": 0.0, "mean_absolute_difference_in_changes_between_members_as_percent_of_their_mean_size": 0.0}, "PBEsol against r²SCAN": {"on_each_member's_sign": {"agree": 2, "disagree": 0}, "on_each_pair's_order": {"agree": 1, "disagree": 0}, "mean_difference": 0.16, "mean_absolute_difference_as_percent_of_the_mean_size": 0.0, "mean_absolute_difference_in_changes_between_members_as_percent_of_their_mean_size": 0.0}}}, {"quantity": "shift from free Ru(dmbd)(CO)3's O bonded to C, in eV", "methods_and_checks": ["Plane-wave PAW DFT in VASP 6.6.1, as the difference of total energies with and without a core hole, corrected on a surface for the hole's periodic images. Each functional takes the same structure, which r²SCAN+rVV10 in our DFT code relaxed, mostly from a learned potential's proposal. Each element's binding energies are tied to one measured line, so the functionals' agreement on their size shows little, and it's their changes between members that test them. The runs have a frozen core, and on our test molecules r²SCAN's 2p shifts of Al, Si, P and S were on average 6 to 7% larger than all-electron PySCF's, by up to 0.6 eV, and some metals' were off by as large a share or more. A small shift whose initial- and final-state parts nearly cancel can be off by a larger one. A member with unlike atoms of an element gives the sort that its note names. Unless the quantity names an element, that atom can be of another element from one member to the next, as the one that binds comes first. Outside metals each face has its own zero, its vacuum level, so a change of binding energy between faces includes that of their potentials, and spectra wouldn't show it as it stands. Members can differ in their site and coverage, and their own records have the known errors."], "members": [{"member": "bare Ru(0001)", "note": "1s of O in Ru(dmbd)(CO)3, bonded to C, and to Ru of the surface; counted from free Ru(dmbd)(CO)3's O bonded to C; its sort is unchecked against measurements", "r²SCAN": -3.22, "RPBE": -3.21, "PBEsol": -2.95}, {"member": "Ru(0001), with a quarter layer of O in hcp hollows (2×2)", "note": "1s of O in Ru(dmbd)(CO)3, bonded to C, and to Ru of the surface; counted from free Ru(dmbd)(CO)3's O bonded to C; its sort is unchecked against measurements", "r²SCAN": -2.84, "RPBE": -2.85, "PBEsol": -2.6}], "agreement": {"margin": 0.1, "all methods": {"on_each_member's_sign": {"agree": 2, "disagree": 0}, "on_each_pair's_order": {"agree": 1, "disagree": 0}}, "RPBE against r²SCAN": {"on_each_member's_sign": {"agree": 2, "disagree": 0}, "on_each_pair's_order": {"agree": 1, "disagree": 0}, "mean_difference": 0.0, "mean_absolute_difference_as_percent_of_the_mean_size": 0.3, "mean_absolute_difference_in_changes_between_members_as_percent_of_their_mean_size": 5.3}, "PBEsol against r²SCAN": {"on_each_member's_sign": {"agree": 2, "disagree": 0}, "on_each_pair's_order": {"agree": 1, "disagree": 0}, "mean_difference": 0.255, "mean_absolute_difference_as_percent_of_the_mean_size": 8.4, "mean_absolute_difference_in_changes_between_members_as_percent_of_their_mean_size": 7.9}}}, {"quantity": "C 1s binding energy from the Fermi level, in eV", "methods_and_checks": ["Plane-wave PAW DFT in VASP 6.6.1, as the difference of total energies with and without a core hole, corrected on a surface for the hole's periodic images. Each functional takes the same structure, which r²SCAN+rVV10 in our DFT code relaxed, mostly from a learned potential's proposal. Each element's binding energies are tied to one measured line, so the functionals' agreement on their size shows little, and it's their changes between members that test them. The runs have a frozen core, and on our test molecules r²SCAN's 2p shifts of Al, Si, P and S were on average 6 to 7% larger than all-electron PySCF's, by up to 0.6 eV, and some metals' were off by as large a share or more. A small shift whose initial- and final-state parts nearly cancel can be off by a larger one. A member with unlike atoms of an element gives the sort that its note names. Unless the quantity names an element, that atom can be of another element from one member to the next, as the one that binds comes first. Outside metals each face has its own zero, its vacuum level, so a change of binding energy between faces includes that of their potentials, and spectra wouldn't show it as it stands. Members can differ in their site and coverage, and their own records have the known errors."], "members": [{"member": "bare Ru(0001)", "note": "1s of C in Ru(dmbd)(CO)3, bonded to O and Ru, and to 3 Ru of the surface; its sort is unchecked against measurements", "r²SCAN": 285.35, "RPBE": 285.35, "PBEsol": 285.55}, {"member": "Ru(0001), with a quarter layer of O in hcp hollows (2×2)", "note": "1s of C in Ru(dmbd)(CO)3, bonded to O and Ru, and to 3 Ru of the surface; its sort is unchecked against measurements", "r²SCAN": 285.45, "RPBE": 285.45, "PBEsol": 285.65}], "agreement": {"margin": 0.1, "all methods": {"on_each_member's_sign": {"agree": 2, "disagree": 0}, "on_each_pair's_order": {"agree": 0, "disagree": 0, "too_close_to_tell": 1}}, "RPBE against r²SCAN": {"on_each_member's_sign": {"agree": 2, "disagree": 0}, "on_each_pair's_order": {"agree": 0, "disagree": 0, "too_close_to_tell": 1}, "mean_difference": 0.0, "mean_absolute_difference_as_percent_of_the_mean_size": 0.0, "mean_absolute_difference_in_changes_between_members_as_percent_of_their_mean_size": null}, "PBEsol against r²SCAN": {"on_each_member's_sign": {"agree": 2, "disagree": 0}, "on_each_pair's_order": {"agree": 0, "disagree": 0, "too_close_to_tell": 1}, "mean_difference": 0.2, "mean_absolute_difference_as_percent_of_the_mean_size": 0.1, "mean_absolute_difference_in_changes_between_members_as_percent_of_their_mean_size": null}}}, {"quantity": "shift from free Ru(dmbd)(CO)3's C bonded to O and Ru, in eV", "methods_and_checks": ["Plane-wave PAW DFT in VASP 6.6.1, as the difference of total energies with and without a core hole, corrected on a surface for the hole's periodic images. Each functional takes the same structure, which r²SCAN+rVV10 in our DFT code relaxed, mostly from a learned potential's proposal. Each element's binding energies are tied to one measured line, so the functionals' agreement on their size shows little, and it's their changes between members that test them. The runs have a frozen core, and on our test molecules r²SCAN's 2p shifts of Al, Si, P and S were on average 6 to 7% larger than all-electron PySCF's, by up to 0.6 eV, and some metals' were off by as large a share or more. A small shift whose initial- and final-state parts nearly cancel can be off by a larger one. A member with unlike atoms of an element gives the sort that its note names. Unless the quantity names an element, that atom can be of another element from one member to the next, as the one that binds comes first. Outside metals each face has its own zero, its vacuum level, so a change of binding energy between faces includes that of their potentials, and spectra wouldn't show it as it stands. Members can differ in their site and coverage, and their own records have the known errors."], "members": [{"member": "bare Ru(0001)", "note": "1s of C in Ru(dmbd)(CO)3, bonded to O and Ru, and to 3 Ru of the surface; counted from free Ru(dmbd)(CO)3's C bonded to O and Ru; its sort is unchecked against measurements", "r²SCAN": -2.61, "RPBE": -2.48, "PBEsol": -2.27}, {"member": "Ru(0001), with a quarter layer of O in hcp hollows (2×2)", "note": "1s of C in Ru(dmbd)(CO)3, bonded to O and Ru, and to 3 Ru of the surface; counted from free Ru(dmbd)(CO)3's C bonded to O and Ru; its sort is unchecked against measurements", "r²SCAN": -2.35, "RPBE": -2.23, "PBEsol": -2.04}], "agreement": {"margin": 0.1, "all methods": {"on_each_member's_sign": {"agree": 2, "disagree": 0}, "on_each_pair's_order": {"agree": 1, "disagree": 0}}, "RPBE against r²SCAN": {"on_each_member's_sign": {"agree": 2, "disagree": 0}, "on_each_pair's_order": {"agree": 1, "disagree": 0}, "mean_difference": 0.125, "mean_absolute_difference_as_percent_of_the_mean_size": 5.0, "mean_absolute_difference_in_changes_between_members_as_percent_of_their_mean_size": 3.8}, "PBEsol against r²SCAN": {"on_each_member's_sign": {"agree": 2, "disagree": 0}, "on_each_pair's_order": {"agree": 1, "disagree": 0}, "mean_difference": 0.325, "mean_absolute_difference_as_percent_of_the_mean_size": 13.1, "mean_absolute_difference_in_changes_between_members_as_percent_of_their_mean_size": 11.5}}}, {"quantity": "shift from free Ru(dmbd)(CO)3's C bonded to 2 H, C and Ru, in eV", "methods_and_checks": ["Plane-wave PAW DFT in VASP 6.6.1, as the difference of total energies with and without a core hole, corrected on a surface for the hole's periodic images. Each functional takes the same structure, which r²SCAN+rVV10 in our DFT code relaxed, mostly from a learned potential's proposal. Each element's binding energies are tied to one measured line, so the functionals' agreement on their size shows little, and it's their changes between members that test them. The runs have a frozen core, and on our test molecules r²SCAN's 2p shifts of Al, Si, P and S were on average 6 to 7% larger than all-electron PySCF's, by up to 0.6 eV, and some metals' were off by as large a share or more. A small shift whose initial- and final-state parts nearly cancel can be off by a larger one. A member with unlike atoms of an element gives the sort that its note names. Unless the quantity names an element, that atom can be of another element from one member to the next, as the one that binds comes first. Outside metals each face has its own zero, its vacuum level, so a change of binding energy between faces includes that of their potentials, and spectra wouldn't show it as it stands. Members can differ in their site and coverage, and their own records have the known errors."], "members": [{"member": "bare Ru(0001)", "note": "1s of C in Ru(dmbd)(CO)3, bonded to 2 H, C and Ru; counted from free Ru(dmbd)(CO)3's C bonded to 2 H, C and Ru; its own record has a doubt; its sort is unchecked against measurements", "r²SCAN": -1.1, "RPBE": -1.14, "PBEsol": -0.97}, {"member": "Ru(0001), with a quarter layer of O in hcp hollows (2×2)", "note": "1s of C in Ru(dmbd)(CO)3, bonded to 2 H, C and Ru; counted from free Ru(dmbd)(CO)3's C bonded to 2 H, C and Ru; its sort is unchecked against measurements", "r²SCAN": -0.94, "RPBE": -0.99, "PBEsol": -0.83}], "agreement": {"margin": 0.1, "all methods": {"on_each_member's_sign": {"agree": 2, "disagree": 0}, "on_each_pair's_order": {"agree": 1, "disagree": 0}}, "RPBE against r²SCAN": {"on_each_member's_sign": {"agree": 2, "disagree": 0}, "on_each_pair's_order": {"agree": 1, "disagree": 0}, "mean_difference": -0.045, "mean_absolute_difference_as_percent_of_the_mean_size": 4.4, "mean_absolute_difference_in_changes_between_members_as_percent_of_their_mean_size": 6.3}, "PBEsol against r²SCAN": {"on_each_member's_sign": {"agree": 2, "disagree": 0}, "on_each_pair's_order": {"agree": 1, "disagree": 0}, "mean_difference": 0.12, "mean_absolute_difference_as_percent_of_the_mean_size": 11.8, "mean_absolute_difference_in_changes_between_members_as_percent_of_their_mean_size": 12.5}}}, {"quantity": "shift from free Ru(dmbd)(CO)3's C bonded to 3 C and Ru, in eV", "methods_and_checks": ["Plane-wave PAW DFT in VASP 6.6.1, as the difference of total energies with and without a core hole, corrected on a surface for the hole's periodic images. Each functional takes the same structure, which r²SCAN+rVV10 in our DFT code relaxed, mostly from a learned potential's proposal. Each element's binding energies are tied to one measured line, so the functionals' agreement on their size shows little, and it's their changes between members that test them. The runs have a frozen core, and on our test molecules r²SCAN's 2p shifts of Al, Si, P and S were on average 6 to 7% larger than all-electron PySCF's, by up to 0.6 eV, and some metals' were off by as large a share or more. A small shift whose initial- and final-state parts nearly cancel can be off by a larger one. A member with unlike atoms of an element gives the sort that its note names. Unless the quantity names an element, that atom can be of another element from one member to the next, as the one that binds comes first. Outside metals each face has its own zero, its vacuum level, so a change of binding energy between faces includes that of their potentials, and spectra wouldn't show it as it stands. Members can differ in their site and coverage, and their own records have the known errors."], "members": [{"member": "bare Ru(0001)", "note": "1s of C in Ru(dmbd)(CO)3, bonded to 3 C and Ru; counted from free Ru(dmbd)(CO)3's C bonded to 3 C and Ru; its own record has a doubt; its sort is unchecked against measurements", "r²SCAN": -1.17, "RPBE": -1.22, "PBEsol": -1.05}, {"member": "Ru(0001), with a quarter layer of O in hcp hollows (2×2)", "note": "1s of C in Ru(dmbd)(CO)3, bonded to 3 C and Ru; counted from free Ru(dmbd)(CO)3's C bonded to 3 C and Ru; its sort is unchecked against measurements", "r²SCAN": -0.99, "RPBE": -1.03, "PBEsol": -0.88}], "agreement": {"margin": 0.1, "all methods": {"on_each_member's_sign": {"agree": 2, "disagree": 0}, "on_each_pair's_order": {"agree": 1, "disagree": 0}}, "RPBE against r²SCAN": {"on_each_member's_sign": {"agree": 2, "disagree": 0}, "on_each_pair's_order": {"agree": 1, "disagree": 0}, "mean_difference": -0.045, "mean_absolute_difference_as_percent_of_the_mean_size": 4.2, "mean_absolute_difference_in_changes_between_members_as_percent_of_their_mean_size": 5.6}, "PBEsol against r²SCAN": {"on_each_member's_sign": {"agree": 2, "disagree": 0}, "on_each_pair's_order": {"agree": 1, "disagree": 0}, "mean_difference": 0.115, "mean_absolute_difference_as_percent_of_the_mean_size": 10.6, "mean_absolute_difference_in_changes_between_members_as_percent_of_their_mean_size": 5.6}}}, {"quantity": "shift from free Ru(dmbd)(CO)3's C bonded to 3 H and C, in eV", "methods_and_checks": ["Plane-wave PAW DFT in VASP 6.6.1, as the difference of total energies with and without a core hole, corrected on a surface for the hole's periodic images. Each functional takes the same structure, which r²SCAN+rVV10 in our DFT code relaxed, mostly from a learned potential's proposal. Each element's binding energies are tied to one measured line, so the functionals' agreement on their size shows little, and it's their changes between members that test them. The runs have a frozen core, and on our test molecules r²SCAN's 2p shifts of Al, Si, P and S were on average 6 to 7% larger than all-electron PySCF's, by up to 0.6 eV, and some metals' were off by as large a share or more. A small shift whose initial- and final-state parts nearly cancel can be off by a larger one. A member with unlike atoms of an element gives the sort that its note names. Unless the quantity names an element, that atom can be of another element from one member to the next, as the one that binds comes first. Outside metals each face has its own zero, its vacuum level, so a change of binding energy between faces includes that of their potentials, and spectra wouldn't show it as it stands. Members can differ in their site and coverage, and their own records have the known errors."], "members": [{"member": "bare Ru(0001)", "note": "1s of C in Ru(dmbd)(CO)3, bonded to 3 H and C; counted from free Ru(dmbd)(CO)3's C bonded to 3 H and C; its own record has a doubt; its sort is unchecked against measurements. With a hole in every cell the work function is under 2 eV, so the species probably draws too many electrons.", "r²SCAN": -0.91, "RPBE": -0.93, "PBEsol": -0.79}, {"member": "Ru(0001), with a quarter layer of O in hcp hollows (2×2)", "note": "1s of C in Ru(dmbd)(CO)3, bonded to 3 H and C; counted from free Ru(dmbd)(CO)3's C bonded to 3 H and C; its own record has a doubt; its sort is unchecked against measurements. With a hole in every cell the work function is under 2 eV, so the species probably draws too many electrons.", "r²SCAN": -0.79, "RPBE": -0.81, "PBEsol": -0.67}], "agreement": {"margin": 0.1, "all methods": {"on_each_member's_sign": {"agree": 2, "disagree": 0}, "on_each_pair's_order": {"agree": 1, "disagree": 0}}, "RPBE against r²SCAN": {"on_each_member's_sign": {"agree": 2, "disagree": 0}, "on_each_pair's_order": {"agree": 1, "disagree": 0}, "mean_difference": -0.02, "mean_absolute_difference_as_percent_of_the_mean_size": 2.4, "mean_absolute_difference_in_changes_between_members_as_percent_of_their_mean_size": 0.0}, "PBEsol against r²SCAN": {"on_each_member's_sign": {"agree": 2, "disagree": 0}, "on_each_pair's_order": {"agree": 1, "disagree": 0}, "mean_difference": 0.12, "mean_absolute_difference_as_percent_of_the_mean_size": 14.1, "mean_absolute_difference_in_changes_between_members_as_percent_of_their_mean_size": 0.0}}}, {"quantity": "shift from the substrate's own line, of a surface atom that the species has changed, in eV", "methods_and_checks": ["Plane-wave PAW DFT in VASP 6.6.1, as the difference of total energies with and without a core hole, corrected on a surface for the hole's periodic images. Each functional takes the same structure, which r²SCAN+rVV10 in our DFT code relaxed, mostly from a learned potential's proposal. Each element's binding energies are tied to one measured line, so the functionals' agreement on their size shows little, and it's their changes between members that test them. The runs have a frozen core, and on our test molecules r²SCAN's 2p shifts of Al, Si, P and S were on average 6 to 7% larger than all-electron PySCF's, by up to 0.6 eV, and some metals' were off by as large a share or more. A small shift whose initial- and final-state parts nearly cancel can be off by a larger one. A member with unlike atoms of an element gives the sort that its note names. Unless the quantity names an element, that atom can be of another element from one member to the next, as the one that binds comes first. Outside metals each face has its own zero, its vacuum level, so a change of binding energy between faces includes that of their potentials, and spectra wouldn't show it as it stands. Members can differ in their site and coverage, and their own records have the known errors."], "members": [{"member": "bare Ru(0001)", "note": "3d5/2 of surface Ru bonded to 9 Ru, and to O and C of the species; its sort is unchecked against measurements", "r²SCAN": -0.05, "RPBE": -0.05, "PBEsol": -0.04}, {"member": "Ru(0001), with a quarter layer of O in hcp hollows (2×2)", "note": "3d5/2 of surface Ru bonded to 9 Ru, and to O and C of the species; its sort is unchecked against measurements", "r²SCAN": -0.16, "RPBE": -0.15, "PBEsol": -0.14}], "agreement": {"margin": 0.1, "all methods": {"on_each_member's_sign": {"agree": 1, "disagree": 0, "too_close_to_tell": 1}, "on_each_pair's_order": {"agree": 0, "disagree": 0, "too_close_to_tell": 1}}, "RPBE against r²SCAN": {"on_each_member's_sign": {"agree": 1, "disagree": 0, "too_close_to_tell": 1}, "on_each_pair's_order": {"agree": 0, "disagree": 0, "too_close_to_tell": 1}, "mean_difference": 0.005, "mean_absolute_difference_as_percent_of_the_mean_size": 4.8, "mean_absolute_difference_in_changes_between_members_as_percent_of_their_mean_size": 9.1}, "PBEsol against r²SCAN": {"on_each_member's_sign": {"agree": 1, "disagree": 0, "too_close_to_tell": 1}, "on_each_pair's_order": {"agree": 0, "disagree": 0, "too_close_to_tell": 1}, "mean_difference": 0.015, "mean_absolute_difference_as_percent_of_the_mean_size": 14.3, "mean_absolute_difference_in_changes_between_members_as_percent_of_their_mean_size": 9.1}}}]}